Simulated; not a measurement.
{"formula": "TiPt3", "space_group": "Pm-3m", "property": "dilute substitutional solute", "of": {"solute": "Mn"}, "method": {"name": "r²SCAN supercell, relaxed in a fixed cell and corrected for its strain", "program": "dft", "known_error": "In pure non-magnetic metals, plain r²SCAN missed 22 measured heats of solution by 0.13 eV on average and up to 0.5, 32 changes of volume by 0.6 Å³ and up to 3.8, with transition metals' the worst, and 18 bindings with a vacancy by 0.07 eV and up to 0.2, and all three heats at saturation were 0.3 to 0.7 eV too high; no compound was checked."}, "notes": ["One atom of Mn took the place of one of Ti or Pt in a supercell of 48 atoms that repeats every 9.6 Å, and the atoms were relaxed in the fixed cell. Each of two unlike sites was calculated.", "The values leave out spin–orbit coupling."], "structure": {"cell": {"a": 3.921}, "sites": [["Ti", "1a", 0, 0, 0], ["Pt", "3c", 0, 0.5, 0.5]], "relaxed_in": "r²SCAN", "starting_structure": "a measured one from the Crystallography Open Database"}, "values": {"replaces": "Ti", "heat_of_solution_from_its_element_eV": -2.47, "chemical_potential_of_the_replaced_atom_for_that_heat_from_its_element_eV": -3.2, "heat_of_solution_at_saturation_eV": -0.44, "change_of_volume_Å3_per_solute_atom": -0.5, "solute_moment_μB": 4.3}, "ground_state": {"method": "r²SCAN", "program": "dft", "energy_above_hull_meV_per_atom": 0, "magnetic_order": "none"}, "notes_on_the_results": {"notes": ["Its heat of solution on Ti is −2.47 eV, counted from antiferromagnetic δ-Mn (space group Im-3m, lower in r²SCAN than its usual form), so dissolving it gives off heat. That is for the growth of the host that favours the solute most, with a chemical potential, counted from the element at 0 K, of −3.20 eV for Ti, in equilibrium with solid TiPt₅ from Alexandria. The heat would be −0.34 eV on Pt, in the growth that favours each. So those differences needn't be site preferences. The Mn prefers the site of Ti to that of Pt by 2.67 eV where the host is grown poorest in Ti, and the site of Ti to that of Pt by 0.47 eV where it is poorest in Pt. At saturation the heat on Ti is −0.44 eV, with chemical potentials, counted from the elements at 0 K, of −1.03 eV for Mn and −2.20 eV for Ti, in equilibrium with solid Ti₃MnPt₁₂ from Alexandria. That heat depends on how stable solid Ti₃MnPt₁₂ really is, for which only a predicted structure was used. With little or no cost even then, it may dissolve far beyond the dilute limit, or form a compound that isn't listed.", "With the Mn on Ti, relaxing moves the nearest atoms: 12 Pt by 0.03 Å outwards. The Mn stays on the site, and as nearest neighbours has 12 Pt at 2.80 Å. By the cell's stress and the host's bulk modulus, each atom of Mn would shrink the crystal by 0.5 Å³, or 3% of a mean atom's volume. The Mn has a moment of 4.28 μB. A real solute's may fluctuate or be screened, which this calculation can't show, and its size and heat depend on it. The cell has a net moment of 5.06 μB, along the solute's.", "On Pt the Mn would change the volume by −1.2 Å³, has a moment of 3.58 μB, and has 8 Pt at 2.73 Å and 4 Ti at 2.80 Å.", "No site between the atoms was calculated. Each cell was relaxed again after the Mn had been pushed 0.3 Å off its place, so that no symmetry could hold it. That gained no more than 0.02 eV. A lower form may still have been missed. Zero-point motion and the entropy of vibrations are left out."]}, "run_times": {"this_property": ["Choice of a supercell: 4 s on 16 vCPUs (AMD EPYC).", "r²SCAN single point (4 atoms, 2,592 k-points): 34 s on 4 vCPUs (Intel Xeon Platinum 8259CL).", "r²SCAN single point, 2 runs (4 atoms, 2,592 k-points): 26 to 60 s each on 4 vCPUs (Intel Xeon).", "r²SCAN single point, 4 runs (48 atoms, spin-polarised): from 32 s (3×3×3 k-mesh) to 6.4 min (6×6×6 k-mesh) on 16 vCPUs (AMD EPYC), summing to 11 min.", "r²SCAN relaxation in a fixed cell, 8 runs (48 atoms, 3×3×3 k-mesh): from 31 s (4 steps) to 3.0 min (spin-polarised, 5 steps) on 16 vCPUs (AMD EPYC), summing to 10 min.", "Together these used 5.7 vCPU-hours.", "Its runs, timed or not, include those on the perfect crystal, but not any shared ones behind its elements' energies and its competing phases."]}}